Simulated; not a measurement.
{"formula": "CuCd2GaSe4", "space_group": "I-42m", "property": "band gap's change with temperature", "method": {"name": "the non-adiabatic theory of Allen, Heine and Cardona, with r²SCAN's electrons and harmonic phonons from displaced atoms in a supercell, and a learned potential's thermal expansion", "program": "VASP 6.6.1, with our DFT code for the Born charges, the electronic permittivity and the expansion's effect on the gap; UPET 0.3.1 for the learned potentials; phonopy 4.13.0 to test the phonons; and our own scripts for the force constants, the longest polar waves, Fröhlich's estimate and the expansion", "known_error": "In our tests on tetrahedral group IV, III–V and II–VI semiconductors, 12 slopes near 300 K were typically 12% off measurement, mostly too gentle, and 15 zero-point shifts 40% off (most against the values in Miglio et al., arXiv:2011.12765), mostly too large in size, but other crystals may err far more: in LiH the method missed nearly all of the gap's measured fall from 0 to 300 K."}, "notes": ["Each shift, and each change of the cell, is from the static crystal, whose atoms are at rest. A band edge's shift is positive upward in energy. The edges' wave vectors are the ground state's, and a real or warm crystal may order its valleys otherwise. Excitons, spin–orbit coupling and the phonons' anharmonicity are left out.", "The thermal expansion is by the quasi-harmonic approximation to first order, in the learned potential PET-OMAD, on a structure that the potential relaxed and DFT didn't. Its strains are put on the cell that is given, and DFT gives their effect on the gap.", "Such potentials' expansions are typically 10 to 20% off measurement, and sometimes far more, and they often err on which axis expands more.", "The phonons were calculated in one supercell, of 64 atoms and with one wave vector for its electrons, and interpolated to a mesh of 16×16×16, with a correction for longer polar waves.", "The interpolation has the atoms' dipoles but not their quadrupoles, which overstates the piezoelectric coupling to sound, and can steepen the gap's fall by a few hundredths of a meV/K.", "The vibrations are calculated without rVV10, in the cell that was relaxed with it.", "The real gap of some compounds of Cu widens with warming. If this is such a crystal, even the slope's sign may be wrong. After our tests, and with our DFT code, this method gave PbTe +0.03 meV/K in all and −0.08 at a fixed lattice, against a measured +0.3 to +0.5 (quoted in arXiv:1809.02643).", "Fröhlich's binding, αħω, is what the field of the polar phonons alone would give a carrier at its band edge, and is only for comparison. Its mass is the square of the mean of √m over directions and over the edge's bands, a polar phonon's energy from the edge.", "The gap at 300 K is the ground state's gap plus the shift, so it has that gap's error.", "The remaining notes are on the crystal's structure and ground state.", "r²SCAN+rVV10 puts Cu's and Ag's filled d levels too high, so such a compound's gap is typically 0.6 to 1.1 eV too narrow, and can close."], "structure": {"cell": {"a": 5.802, "c": 11.782}, "sites": [["Cu", "2a", 0, 0, 0], ["Cd", "4d", 0, 0.5, 0.25], ["Ga", "2b", 0, 0, 0.5], ["Se", "8i", 0.2499, 0.2499, 0.3895]], "relaxed_in": "r²SCAN+rVV10", "starting_structure": "a calculated one from the Materials Project"}, "values": {"slope_at_300_K_meV_per_K": -0.21, "zero_point_shift_meV": -49, "shift_at_300_K_meV": -89, "change_from_0_to_300_K_meV": -40, "band_gap_at_300_K_in_r²SCAN+rVV10_eV": 0.47, "by_vibrations_at_a_fixed_lattice": {"slope_at_300_K_meV_per_K": -0.12, "zero_point_shift_meV": -34, "shift_at_300_K_meV": -58}, "by_thermal_expansion": {"slope_at_300_K_meV_per_K": -0.09, "zero_point_shift_meV": -15, "shift_at_300_K_meV": -31}, "valence_edge_at_a_fixed_lattice": {"at": "Γ", "slope_at_300_K_meV_per_K": 0.04, "zero_point_shift_meV": 19, "shift_at_300_K_meV": 26}, "conduction_edge_at_a_fixed_lattice": {"at": "Γ", "slope_at_300_K_meV_per_K": -0.08, "zero_point_shift_meV": -14, "shift_at_300_K_meV": -33}, "frohlich_coupling": {"hole": 0.84, "electron": 0.22}, "frohlich_binding_meV": {"hole": 21, "electron": 6}, "frohlich_mass_m_e": {"hole": 1.1, "electron": 0.08}, "mean_electronic_permittivity": 8.2, "mean_static_permittivity": 11.2, "mean_polar_phonon_meV": 25, "mean_phonon_meV": 17, "rms_displacement_along_one_axis_pm": {"Cu": {"0 K": 5.6, "300 K": 14.3}, "Ga": {"0 K": 4.5, "300 K": 10.8}, "Se": {"0 K": 4.4, "300 K": 11.0}, "Cd": {"0 K": 4.6, "300 K": 13.3}}, "volume_change_in_a_learned_potential_percent": {"0 K": 0.41, "300 K": 0.84}, "axes_change_at_300_K_in_a_learned_potential_percent": {"a": 0.33, "c": 0.18}}, "ground_state": {"method": "r²SCAN+rVV10", "program": "our DFT code", "energy_above_hull_meV_per_atom": 21, "band_gap_eV": 0.56, "magnetic_order": "none"}, "notes_on_the_results": {"notes": ["A second learned potential, PET-MAD, gives its own expansion, likewise of a structure that it relaxed, which moves the gap by −14 meV at 0 K and −29 meV at 300 K, with a slope of −0.082 meV/K.", "Halving that mesh moves the shifts at 0 and 300 K by 9 and 3 meV, and the slope by 0.02 meV/K.", "In VASP's runs for the vibrations, the gap between the wave vectors of the ground state's edges is 0.59 eV before any shift."]}, "run_times": {"this_property": ["Our DFT code, r²SCAN single point (8 atoms, 200 k-points): 11 s on 4 vCPUs (AMD EPYC).", "Our DFT code, r²SCAN DFPT permittivity and Born charges with their ground state (8 atoms, 200 k-points, further k-points of its own for the field's response): 41 s on 16 vCPUs (AMD EPYC).", "The learned potential PET-OMAD, relaxation, and quasi-harmonic phonons in supercells (8-atom unit cell): 66 s on 4 vCPUs (Intel Xeon).", "Our DFT code, r²SCAN+rVV10 single point, 7 runs (8 atoms, 200 k-points): 13 to 15 s each on 4 vCPUs (AMD EPYC), summing to 96 s.", "Our DFT code, r²SCAN+rVV10 single point with band energies, 7 runs (8 atoms, 147 k-points, bands at 37 k-points): 16 to 18 s each on 4 vCPUs (AMD EPYC), summing to 2.0 min.", "The learned potential PET-MAD, relaxation, and quasi-harmonic phonons in supercells (8-atom unit cell): 1.7 min on 4 vCPUs (Intel Xeon)."]}}